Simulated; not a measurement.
{"formula": "ZrSeSBr2", "space_group": "P-1", "property": "relaxed structure and formation energy", "method": {"name": "r²SCAN+rVV10", "program": "dft", "known_error": "On layered crystals in our tests, it missed measured formation enthalpies by 0.08 eV per atom and volumes by 1.9% on average. Its competing phases and elements may have used any of our builds. Put on one zero, their energies agreed within 0.13 meV per atom in nine of ten, but about one magnetic run in fifty ended in another state."}, "notes": ["A learned potential took the relaxation's first steps, and DFT finished it. No distortion of lower symmetry was looked for, except any that an order of spins or orbitals brings, so the crystal may be unstable against one.", "The hull is built from a list of measured and predicted phases of these elements, in the same method. Most of those were relaxed by a learned potential and then loosely by DFT, which in a few left the potential's cell as it was.", "In our tests the cohesive energies of 22 transition metals missed by 0.4 eV per atom on average, and a compound carries its elements' errors in proportion.", "A label such as Br1 counts that element's sites, in the structure's order.", "Our list of phases has no other structure of this formula, so none was compared.", "The gap in r²SCAN+rVV10 is typically 20 to 30% too narrow, by our tests."], "values": {"formation_energy_eV_per_atom": -1.336, "energy_above_hull_meV_per_atom": 11, "cohesive_energy_eV_per_atom": 4.28, "band_gap_eV": 1.54, "gap_is_direct": false, "least_direct_gap_eV": 1.68, "density_g_per_cm3": 4.4, "volume_Å3_per_atom": 27.31, "magnetic_order": "none", "dimensions_of_bonding": 2, "is_polar": false, "nearest_neighbours_Å": {"Se–S": 2.2, "Zr–S": 2.58, "Zr–Br": 2.71}, "neighbours": {"Zr": "2 S at 2.58 and 2.59 Å, 4 Br (1 at 2.71, 1 at 2.72 and 2 at 2.82 Å) and 2 Se at 2.77 Å", "Se": "1 S at 2.20 Å and 2 Zr at 2.77 Å", "S": "1 Se at 2.20 Å and 2 Zr at 2.58 and 2.59 Å", "Br1": "2 Zr at 2.71 and 2.82 Å (102° apart)", "Br2": "2 Zr at 2.72 and 2.82 Å (103° apart)"}, "shortest_distances_of_other_pairs_Å": {"Zr–Zr": 3.44}, "lowest_mixture_of_other_formulas": [{"formula": "ZrBr4", "space_group": "P2/c", "share_of_atoms": 0.5, "formation_energy_eV_per_atom": -1.582, "structure_is_by_analogy": true}, {"formula": "ZrSeS2", "space_group": "P2_1/m", "share_of_atoms": 0.4, "formation_energy_eV_per_atom": -1.389, "structure_is_from": "our own calculations"}, {"formula": "Se", "share_of_atoms": 0.1}], "energy_above_that_mixture_meV_per_atom": 11}, "structure": {"cell": {"a": 6.764, "b": 6.998, "c": 7.371, "alpha": 67.93, "beta": 66.68, "gamma": 61.13}, "sites": [["Zr", "2i", 0.1387, 0.2187, 0.0009], ["Se", "2i", 0.0739, 0.5824, 0.6713], ["S", "2i", 0.2353, 0.4738, 0.1041], ["Br", "2i", 0.1897, 0.9766, 0.7596], ["Br", "2i", 0.3978, 0.8549, 0.24]], "relaxed_in": "r²SCAN+rVV10", "before_relaxation": {"source": "a calculated one from the Open Quantum Materials Database", "space_group": "P-1", "cell": {"a": 6.896, "b": 7.083, "c": 7.845, "alpha": 69.03, "beta": 69.33, "gamma": 60.96}, "sites": [["Zr", "2i", 0.1403, 0.2183, 0.0002], ["Se", "2i", 0.0569, 0.5819, 0.695], ["S", "2i", 0.2356, 0.4742, 0.0963], ["Br", "2i", 0.1674, 0.9798, 0.7768], ["Br", "2i", 0.4134, 0.8597, 0.2239]]}}, "notes_on_the_results": {"notes": ["Through its 2 S and 4 Br, Zr shares edges with 3 Zr. That count leaves out Se.", "The strongest bonds, judged by their lengths, form layers, and the shortest contact between those is Se–Br at 3.54 Å.", "The formation energy is relative to ω-Zr (lower in r²SCAN+rVV10 than its usual form), trigonal Se, orthorhombic S₈ and solid Br₂.", "No moments survive from a start with parallel spins.", "The band gap is indirect, from a point near k = (0.46, 0.09, 0.58) to Γ. The least direct gap lies at a point near k = (0.39, 0.16, −0.33). Here k is in the reciprocal axes of the conventional cell."]}, "run_times": {"relaxation_and_ground_state": ["The learned potential PET-MAD, first guess at the structure, which DFT may not use (10 atoms): 10 s on 4 vCPUs (Intel Xeon).", "r²SCAN+rVV10 single point (10 atoms, 48 k-points, spin-polarised): 17 s on 16 vCPUs (Intel Xeon).", "r²SCAN+rVV10 relaxation, 2 runs (10 atoms): 10 s (48 k-points, 9 steps) and 14 s (168 k-points, 2 steps) on 16 vCPUs.", "r²SCAN+rVV10 single point with band energies, 3 runs (10 atoms, 48 k-points): from 7 s (bands at 30 k-points) to 13 s (bands at 125 k-points) on 16 vCPUs, summing to 29 s.", "Together these used 19 vCPU-minutes."]}}